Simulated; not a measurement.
{"formula": "Cd12Ge17B8O58", "space_group": "P-4", "property": "the gap and the moments in HISS, a hybrid with two range separations", "method": {"name": "a middle-range hybrid, starting from the crystal as relaxed in r²SCAN", "program": "dft", "run_in": "HISS", "in_general": "HISS has exact exchange only at middle range (Lucero et al., 2012). Spin–orbit coupling and zero-point motion are left out. Allowing for those, in our tests it usually beat HSE06 in main-group semiconductors above 1.5 eV (tetrahedral ones mostly within 0.3), copper and silver halides, and wide-gap ionic crystals, though there it stays too narrow. Narrower gaps were too wide, and transition-metal oxides' by up to 3 eV. The DFT code gives the levels and the moments, and our own scripts find the band edges among them.", "caveats": ["The authors of HISS fitted its three parameters partly to the band gaps of a small set of solids, and this crystal may have been among them."]}, "notes": ["The DFT code calculated the crystal as relaxed in r²SCAN, with no atom moved, in HISS, which has exact exchange only at middle range, on PBE: at most 36%, where two electrons are 0.8 Å apart, and none where they meet or are far apart."], "structure": {"cell": {"a": 14.967, "c": 4.707}, "sites": [["Cd", "4h", 0.0108, 0.3244, 0.4862], ["Cd", "4h", 0.1067, 0.8536, 0.4889], ["Cd", "4h", 0.2459, 0.6387, 0.4981], ["Ge", "1a", 0, 0, 0], ["Ge", "4h", 0.1042, 0.514, 0.9999], ["Ge", "4h", 0.1916, 0.2832, 0.0001], ["Ge", "4h", 0.2166, 0.4228, 0.4982], ["Ge", "4h", 0.3553, 0.463, 0.9926], ["B", "4h", 0.0272, 0.185, 0.9605], ["B", "4h", 0.1185, 0.708, 0.9735], ["O", "2g", 0, 0.5, 0.1769], ["O", "4h", 0.0219, 0.0952, 0.7983], ["O", "4h", 0.0343, 0.1784, 0.2562], ["O", "4h", 0.0506, 0.7666, 0.848], ["O", "4h", 0.1019, 0.6183, 0.8302], ["O", "4h", 0.1066, 0.2278, 0.8145], ["O", "4h", 0.1128, 0.433, 0.731], ["O", "4h", 0.1216, 0.7068, 0.273], ["O", "4h", 0.1429, 0.3493, 0.2668], ["O", "4h", 0.1859, 0.52, 0.2682], ["O", "4h", 0.2053, 0.7382, 0.835], ["O", "4h", 0.2568, 0.3291, 0.7271], ["O", "4h", 0.2813, 0.5033, 0.7277], ["O", "4h", 0.3127, 0.3943, 0.2622], ["O", "4h", 0.3993, 0.5585, 0.1639]], "relaxed_in": "r²SCAN", "starting_structure": "a measured one from the Crystallography Open Database"}, "values": {"band_gap_by_HISS_in_eV": 4.81, "excess_of_the_least_direct_gap_over_the_band_gap_by_HISS_in_eV": 0.22}, "notes_on_the_results": {"notes": ["Band gap (HISS): 4.81 eV, indirect, from Z to Γ. The least direct gap is 5.03 eV, at Γ. r²SCAN's own gap is 2.70 eV, from R to Γ, and its least direct gap is 2.89 eV."]}, "run_times": {"this_calculation": ["HISS single point with band energies (95 atoms, 4 k-points, bands at 4 k-points): 9.5 min on 32 vCPUs (AMD EPYC)."]}}